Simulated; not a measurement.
{"material": "amorphous Al₇₅Zr₂₀Ti₅ oxide", "nominal_atomic_percent": {"Al": 28.57, "O": 61.9, "Ti": 1.9, "Zr": 7.62}, "how_its_cells_were_made": "The learned potential PET-MAD-S 1.6 cooled 6 melts of about 98 atoms (starting temperature 3000 to 3800 K) at 67 to 83 K/ps, with its pressure corrected to DFT's, to 45% of their starting temperature, and then to 300 K in a few ps. VASP, in r²SCAN+rVV10 without spin, then relaxed each glass's atoms and volume at 0 K. Springs kept the hot anions from pairing. So fast a quench leaves more disorder than a real glass has, and the composition may really crystallise or unmix.", "cell": "Number 5 of 6. One cell's values scatter about the glass's.", "atoms_in_the_cell": {"Al": 28, "O": 60, "Ti": 2, "Zr": 7}, "structure": {"method": "A learned potential's quench, last relaxed in r²SCAN+rVV10 by our DFT code.", "cubic_cell_side_angstrom": 10.236, "positions_angstrom": {"Al": [[7.12, 9.69, 2.09], [5.46, 4.53, 2.29], [4.8, 4.33, 7.96], [0.77, 9.78, 3.53], [1.41, 6.6, 9.99], [0.46, 7.9, 7.49], [1.76, 0.19, 6.4], [3.88, 5.93, 0.5], [7.94, 3.17, 8.46], [4.5, 1.56, 6.39], [7.44, 2.56, 0.71], [4.35, 7.18, 6.26], [9.23, 4.68, 5.41], [1.69, 5.56, 6.81], [1.04, 2.4, 4.12], [3.62, 9.49, 8.33], [2.19, 3.92, 1.84], [3.78, 1.53, 10.18], [0.42, 2.63, 7.12], [6.54, 5.45, 10.15], [4.13, 1.87, 3.25], [8.93, 0.31, 7.09], [8.77, 10.01, 10.18], [8.75, 7.21, 0.27], [0.33, 2.53, 0.09], [6.36, 0.58, 8.63], [2.54, 3.7, 9.15], [0.97, 10.01, 9.12]], "O": [[6.74, 2.16, 9.2], [6.91, 4.61, 8.33], [4.97, 3.25, 6.42], [0.46, 3.48, 1.6], [10.16, 1.08, 3.56], [8.15, 0.46, 5.5], [4.88, 5.52, 9.33], [2.53, 2.7, 3.27], [5.48, 9.01, 1.86], [5.49, 6.3, 1.33], [9.89, 3.49, 4.2], [6.2, 3.85, 0.85], [8.12, 3.14, 2.34], [4.89, 0.09, 9.43], [2.61, 10.22, 9.79], [4.19, 1.09, 1.66], [7.97, 5.76, 1.08], [5.47, 5.74, 6.51], [10.08, 8.58, 9.32], [7.27, 8.44, 3.67], [0.04, 6.48, 0.81], [2.36, 2.59, 0.45], [1.34, 5.44, 2.98], [7.59, 3.66, 5.22], [1.86, 9.0, 7.71], [1.06, 6.45, 8.27], [5.9, 0.62, 6.92], [3.27, 0.67, 7.21], [2.97, 4.63, 7.65], [8.95, 5.84, 4.04], [4.13, 2.85, 8.97], [0.97, 3.05, 8.72], [8.28, 8.71, 1.07], [10.19, 8.23, 3.62], [7.98, 10.13, 8.57], [0.42, 0.7, 7.61], [2.26, 5.07, 0.06], [3.4, 7.64, 2.87], [3.77, 4.7, 1.9], [5.96, 5.55, 3.77], [5.3, 3.21, 3.58], [2.93, 6.35, 5.61], [9.53, 8.87, 6.61], [7.62, 0.79, 0.96], [4.92, 8.23, 4.94], [0.58, 6.89, 5.85], [6.84, 0.69, 3.4], [0.41, 4.34, 6.46], [1.79, 9.51, 4.92], [4.52, 0.94, 4.72], [8.44, 5.97, 6.49], [4.45, 8.11, 7.69], [8.87, 3.19, 9.98], [0.0, 0.78, 0.02], [1.78, 9.72, 2.15], [1.4, 1.92, 5.77], [2.92, 7.5, 0.21], [8.87, 2.35, 7.2], [7.08, 8.09, 6.34], [7.5, 6.95, 9.19]], "Ti": [[7.04, 6.58, 7.43], [5.89, 4.24, 5.1]], "Zr": [[9.46, 4.94, 2.24], [3.42, 9.22, 1.35], [8.32, 2.0, 3.98], [5.44, 7.43, 3.11], [8.8, 7.66, 5.07], [1.74, 7.07, 4.02], [6.26, 9.83, 5.13]]}}, "density": {"method": "The volume that VASP's r²SCAN+rVV10 gave after the learned potential's quench.", "known_error": "It was 4% from the measured density (root mean square) in 45 oxide glasses and dense films.", "g_per_cm3": 3.79}, "thermal_conductivity": {"method": "Calculated by the harmonic theory of Allen and Feldman, in r²SCAN+rVV10 without spin, by our plane-wave PAW DFT code. That relaxed the cell's atoms again at its volume, to 0.003 eV/Å, and found its force constants by perturbation theory, at 500 eV and Γ. They were interpolated to 4×4×4 wavevectors, with the long-ranged forces of the Born charges. A mode's diffusivity sums its couplings to the others by the heat flux, and we gave that sum's delta function a Gaussian's standard deviation of 1.5 meV, which is four spacings of the lower half of the modes. The modes have Bose–Einstein statistics, and the structure is frozen at every temperature. Anharmonicity, the long free paths of sound waves, any electrons' heat and a film's interfaces are left out.", "known_error": "It usually reads low, and it failed its check on films. For about 55 bulk oxide glasses at room temperature, it gave a median 0.8 of the measured value, and 0.65 to 1.1 for eight in ten. About a quarter of those were measured as diffusivities, which we multiplied by our own heat capacities. For 19 oxide and nitride films the median was 0.8 too, but that range was 0.5 to 1.6, and it predicted the changes between one laboratory's films no better than assuming none. In–Zn and In–Ga–Zn oxides read 0.45 to 0.75, and no oxide of Hf or Zr could be checked. Other temperatures are nearly unchecked, and the cold values can be much lower still, as Si₃N₄'s was at 100 K.", "cautions": ["Some of these results are doubtful; see the notes after them."], "at_300_k_w_per_m_k": 1.28, "along_x_y_and_z_at_300_k_w_per_m_k": [1.35, 1.24, 1.25], "by_temperature_w_per_m_k": {"100 K": 0.5, "150 K": 0.781, "200 K": 0.999, "250 K": 1.16, "300 K": 1.28, "400 K": 1.43, "500 K": 1.52, "600 K": 1.57}, "notes_on_the_results": {"cautions": ["In this cell, halving or doubling the Gaussian changes the value at 100 K by 11%."]}}, "dielectric_response": {"method": "Perturbation theory in r²SCAN+rVV10 by our DFT code, on a shifted 2×2×2 mesh, with the ions' part from the harmonic modes at Γ. One soft mode can dominate that part in a cell.", "known_error": "These weren't themselves checked against measurements. In 356 oxide cells both constants were a median 2% above those of a method in VASP, whose static constant erred by about 25% against measured oxides. That one was 1.6 to 1.8 times too high for five of nine films with much La or Zr, and only 0.4 to 0.6 of the four highest measured constants, those of Nb₂O₅, SrTa₂O₆, LaLuO₃ and a bismuth borate.", "electronic_dielectric_constant": 3.37, "static_dielectric_constant": 11.5, "mean_born_charges_e": {"Al": 2.9, "O": -2.05, "Ti": 4.25, "Zr": 4.75}}, "run_times": ["r²SCAN+rVV10 relaxation, perturbation theory with a field and Allen–Feldman sums in our DFT code (97 atoms): 336 s on 16 vCPUs (AMD EPYC)."]}